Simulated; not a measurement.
{"formula": "LiSrAl3N4", "space_group": "P-1", "property": "relaxed structure and ground state", "method": {"name": "B3LYP", "program": "dft", "in_general": "The crystal is relaxed with density functional theory in a plane-wave PAW code, using B3LYP, a hybrid functional that was fitted to molecules, with a fifth of exact exchange, with spin. DFT starts from a learned potential's guess (PET-MAD or PET-OMat) where that lies near the starting structure, and from the starting structure too where the guess goes far. A few collinear magnetic orders are tried wherever a moment survives, and the relaxation keeps the starting symmetry unless such an order lowers it. All this is at 0 K, for perfectly ordered crystals, without zero-point energy, spin–orbit coupling, a Hubbard U or long-range dispersion forces. Here r²SCAN relaxes each crystal first and searches its magnetic orders. B3LYP then relaxes it again on a coarser k-mesh, and its energy is corrected to the usual mesh by the change that r²SCAN shows between the two. In HSE06, where we tested it, that leaves an error of about 2 meV per atom in an insulator, and up to 20 in a metal. Where both functionals give a crystal no moments and a gap of over 0.15 eV, and r²SCAN shows that the coarser mesh displaces its structure, that is corrected in the same way."}, "structure": {"cell": {"a": 5.869, "b": 7.509, "c": 9.956, "alpha": 83.8, "beta": 76.9, "gamma": 79.64}, "sites": [["Li", "2i", 0.0309, 0.172, 0.3891], ["Li", "2i", 0.2876, 0.3205, 0.8555], ["Sr", "2i", 0.4741, 0.1165, 0.1286], ["Sr", "2i", 0.4941, 0.3659, 0.3731], ["Al", "2i", 0.0309, 0.9394, 0.1242], ["Al", "2i", 0.0536, 0.4546, 0.6231], ["Al", "2i", 0.0654, 0.7035, 0.8663], ["Al", "2i", 0.323, 0.0562, 0.6007], ["Al", "2i", 0.325, 0.5599, 0.102], ["Al", "2i", 0.3319, 0.7904, 0.3527], ["N", "2i", 0.1119, 0.4192, 0.2193], ["N", "2i", 0.1238, 0.1455, 0.9965], ["N", "2i", 0.1504, 0.6318, 0.4711], ["N", "2i", 0.1598, 0.9101, 0.7389], ["N", "2i", 0.299, 0.7907, 0.1685], ["N", "2i", 0.3308, 0.2946, 0.6433], ["N", "2i", 0.3367, 0.0211, 0.4128], ["N", "2i", 0.3494, 0.5688, 0.9079]], "relaxed_in": "B3LYP", "starting_structure": "a calculated one from the Materials Project", "before_relaxation": {"space_group": "P-1", "cell": {"a": 5.885, "b": 7.531, "c": 9.998, "alpha": 83.58, "beta": 76.82, "gamma": 79.55}, "sites": [["Li", "2i", 0.0327, 0.1745, 0.3875], ["Li", "2i", 0.2906, 0.3201, 0.8559], ["Sr", "2i", 0.4762, 0.1165, 0.1283], ["Sr", "2i", 0.4975, 0.3653, 0.3737], ["Al", "2i", 0.0309, 0.9382, 0.1246], ["Al", "2i", 0.052, 0.4543, 0.6234], ["Al", "2i", 0.0642, 0.7037, 0.867], ["Al", "2i", 0.3211, 0.0572, 0.6], ["Al", "2i", 0.3244, 0.559, 0.1023], ["Al", "2i", 0.3319, 0.7915, 0.3521], ["N", "2i", 0.1137, 0.4163, 0.2202], ["N", "2i", 0.1263, 0.1449, 0.9961], ["N", "2i", 0.1512, 0.6319, 0.4711], ["N", "2i", 0.1591, 0.9097, 0.7389], ["N", "2i", 0.302, 0.7906, 0.1673], ["N", "2i", 0.3308, 0.2953, 0.644], ["N", "2i", 0.338, 0.0226, 0.4116], ["N", "2i", 0.3492, 0.5691, 0.9077]]}}, "values": {"volume_Å3_per_atom": 11.65, "density_g_per_cm3": 3.67, "formation_energy_eV_per_atom": -1.382, "band_gap_eV": 4.66, "least_direct_gap_eV": 4.83, "magnetic_order": "none"}, "notes_on_the_results": {"notes": ["Relaxed LiSrAl₃N₄: space group P-1, 36 atoms in the primitive cell, 11.65 Å³ per atom, 3.67 g/cm³", "Neighbours: Li1 and Li2 have 4 N (3 at 1.99 to 2.11 and 1 at 2.39 to 2.41 Å) [LiN₄, with angles of 88 to 122°]. Sr1 and Sr2 have 8 N at 2.65 to 3.02 Å [SrN₈ cube; more N from 3.54 Å]. Al1 and Al4 have 4 N at 1.86 to 1.97 Å and 2 Al at 2.62 to 2.65 Å [AlN₄, with angles of 94 to 119°]. Al2, Al3, Al5 and Al6 have 4 N at 1.88 to 1.98 Å and 1 Al at 2.64 to 2.66 Å [AlN₄ tetrahedron, angles 93 to 119°]. N1 and N5 have 3 Al at 1.87 to 1.90 Å, 1 Li at 2.39 to 2.41 Å and 2 Sr at 2.78 to 3.02 Å. N2, N3, N4, N6, N7 and N8 have 3 Al at 1.86 to 1.98 Å, 1 Li at 1.99 to 2.11 Å and 2 Sr at 2.65 to 2.92 Å. The shortest Li–Al distance is 2.72 Å, Sr–Al 3.10 Å, Sr–Sr 3.18 Å, Li–Li 3.23 Å and Li–Sr 3.23 Å.", "Formation energy: −1.382 eV per atom, from bcc Li (space group Im-3m), fcc Sr (space group Fm-3m), fcc Al (space group Fm-3m) and N₂ molecules.", "Magnetism: no moments.", "r²SCAN had relaxed the crystal to 11.48 Å³ per atom.", "Band gap (B3LYP): 4.66 eV, indirect, from a point near k = (0.13, 0.33, 0.5) to the zone-boundary point k = (0.5, 0.5, 0.5). The least direct gap is 4.83 eV, at a point near k = (0.21, 0.39, 0.54). On this structure r²SCAN's gap is 3.45 eV, and its least direct gap is 3.62 eV. Here k is in the reciprocal axes of the conventional cell."]}, "run_times": {"this_calculation": ["The learned potential PET-MAD, first guess at the structure, which DFT may not use (36 atoms): 16 s on 4 vCPUs (AMD EPYC).", "r²SCAN single point, 2 runs (36 atoms): 15 s (12 k-points) and 25 s (24 k-points, spin-polarised) on 4 vCPUs (Intel Xeon).", "r²SCAN single point, 2 runs (36 atoms, 100 k-points): 23 s each on 16 vCPUs.", "r²SCAN relaxation (36 atoms, 24 k-points, 5 steps): 12 s on 16 vCPUs (AMD EPYC).", "B3LYP relaxation (36 atoms, 12 k-points, 5 steps): 53 s on 16 vCPUs (Intel Xeon).", "r²SCAN single point with band energies, 3 runs (36 atoms, 24 k-points): from 13 s (bands at 30 k-points) to 24 s (bands at 52 k-points) on 16 vCPUs (AMD EPYC), summing to 53 s.", "B3LYP single point with band energies (36 atoms, 18 k-points, bands at 3 k-points): 26 s on 16 vCPUs (AMD EPYC).", "Together these used 54 vCPU-minutes."]}}